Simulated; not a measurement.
{"formula": "C6H34B20N2O2", "space_group": "P-1", "property": "orbital make-up of the electronic states", "method": {"name": "r²SCAN+rVV10, with Löwdin's projections of the states", "program": "our DFT code", "known_error": "In our tests on 61 crystals, our DFT code and VASP agreed within 0.05 eV on a centre and 1 point on a share nine times in ten, but another choice of orbitals often changes a share by 10 to 60% of itself, and typically moves a centre by 0.1 eV, or by 0.3 for an early metal's d and 0.7 for a metal's p."}, "notes": ["Our DFT code projects the states on free atoms' orbitals, made orthogonal by Löwdin's method, and our own script averages over energy, so counts and shares are approximate.", "A shell's centre is the mean energy of the middle 80% of its filled states, over all its element's atoms, and its marks are the means around their 10% and 90% points. Its count includes its share of the bonds, so a formally empty shell has one too.", "What a shell has below the lowest energy that is counted, as in the 2s bands of N, O and F, is left out, so its count can be short.", "Energies are from the valence-band top, and states are counted down to −12 eV. A shell may have gaps between its marks, so its centre is a mean and needn't be a level. Weight in a distant band can pull a mark far out, and the centre too.", "The shares of the highest filled and the lowest empty state are means over any states that are degenerate with them. Those within 0.3 eV can differ, since a flatter band nearby can outweigh that state.", "The rest of the states lies in shells that aren't named, such as most elements' outer s, or in no orbital, as between the atoms.", "The remaining notes are on the crystal's structure and ground state.", "In a crystal of molecules, the gap in r²SCAN+rVV10 was typically 35 to 45% narrower than by G₀W₀ in our tests."], "values": {"filled_shells": {"C 2p": {"electrons_per_atom": 2.8, "centre_eV": -4.73, "lower_mark_eV": -6.6, "upper_mark_eV": -2.5}, "H 1s": {"electrons_per_atom": 0.7, "centre_eV": -4.12, "lower_mark_eV": -7.7, "upper_mark_eV": -1.5}, "B 2p": {"electrons_per_atom": 2.3, "centre_eV": -3.16, "lower_mark_eV": -8.4, "upper_mark_eV": -0.4}, "O 2p": {"electrons_per_atom": 4.6, "centre_eV": -3.62, "lower_mark_eV": -7.4, "upper_mark_eV": -0.6}, "N 2p": {"electrons_per_atom": 4.2, "centre_eV": -7.18, "lower_mark_eV": -8.7, "upper_mark_eV": -4.4}}, "shares_within_0.3_eV_of_the_valence_band_top_percent": {"B 2p": 94, "H 1s": 3, "the rest": 1}, "shares_within_0.3_eV_of_the_conduction_band_bottom_percent": {"B 2p": 80, "H 1s": 11, "N 2p": 1, "the rest": 7}, "shares_of_the_highest_filled_state_percent": {"B 2p": 95, "H 1s": 2, "O 2p": 1, "C 2p": 1, "the rest": 1}, "shares_of_the_lowest_empty_state_percent": {"B 2p": 82, "H 1s": 11, "N 2p": 1, "the rest": 7}}, "structure": {"cell": {"a": 6.846, "b": 8.328, "c": 10.349, "alpha": 75.98, "beta": 86.15, "gamma": 76.45}, "sites": [["C", "2i", 0.0159, 0.2088, 0.1836], ["C", "2i", 0.1244, 0.8092, 0.9132], ["C", "2i", 0.1454, 0.3334, 0.1353], ["H", "2i", -0.0175, 0.2364, 0.5499], ["H", "2i", 0.0358, 0.8614, 0.9917], ["H", "2i", 0.0535, 0.4598, 0.1373], ["H", "2i", 0.0912, 0.5587, 0.6169], ["H", "2i", 0.106, 0.0441, 0.6149], ["H", "2i", 0.1103, 0.2475, 0.8274], ["H", "2i", 0.1445, 0.1376, 0.4561], ["H", "2i", 0.2119, 0.6847, 0.9635], ["H", "2i", 0.1957, 0.3348, 0.0327], ["H", "2i", 0.1906, 0.7642, 0.2883], ["H", "2i", 0.2245, 0.8906, 0.8656], ["H", "2i", 0.2736, 0.3067, 0.1999], ["H", "2i", 0.2695, 0.422, 0.3752], ["H", "2i", 0.3516, 0.8473, 0.5223], ["H", "2i", 0.4144, 0.5281, 0.8036], ["H", "2i", 0.4625, 0.8466, 0.0512], ["H", "2i", 0.4979, 0.0427, 0.2653], ["B", "2i", 0.2352, 0.4447, 0.6275], ["B", "2i", 0.2588, 0.2663, 0.764], ["B", "2i", 0.2791, 0.2357, 0.5976], ["B", "2i", 0.3495, 0.3964, 0.4786], ["B", "2i", 0.366, 0.747, 0.3025], ["B", "2i", 0.4148, 0.4154, 0.7509], ["B", "2i", 0.461, 0.7815, 0.4463], ["B", "2i", 0.4717, 0.1083, 0.7131], ["B", "2i", 0.4894, 0.2089, 0.836], ["B", "2i", 0.4977, 0.5612, 0.4206], ["O", "2i", 0.0236, 0.1256, 0.2994], ["N", "2i", 0.1216, 0.1571, 0.5511]], "relaxed_in": "r²SCAN+rVV10", "starting_structure": "a measured one from the Crystallography Open Database"}, "ground_state": {"method": "r²SCAN+rVV10", "program": "our DFT code", "energy_above_hull_meV_per_atom": 183, "magnetic_order": "none"}, "notes_on_the_results": {"notes": ["The remaining notes are on the crystal's structure and ground state.", "Its volume ends 8% smaller than in the measured structure from which it began. The calculation leaves out thermal and zero-point expansion."]}, "run_times": {"this_property": ["Our DFT code, r²SCAN+rVV10 single point with density of states (64 atoms, 48 k-points, 378-point k-mesh for the density of states): 1.8 min on 16 vCPUs (AMD EPYC)."]}}